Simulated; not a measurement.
{"formula": "AuI", "space_group": "Cmme", "property": "effective masses", "method": {"name": "r²SCAN+rVV10 without spin–orbit coupling or phonons, as the bare bands' conductivity masses, averaged over each edge's carriers at 300 K", "program": "The DFT code and BoltzTraP2 26.3.1", "known_error": "In our tests against HSE06 with spin–orbit coupling, r²SCAN's mean masses were 8% off for the electrons of 12 semiconductors and 13% off for the holes of nine, which were mostly too light."}, "notes": ["The layers lie in the ab plane.", "A carrier's mass is the harmonic mean over directions.", "The distance to the next band is the least at one k-point, among the states within 0.1 eV of the edge.", "Spin–orbit coupling on its heavy atoms can change the masses markedly.", "Coordinates of k are in the reciprocal axes of the conventional cell.", "The remaining notes are on the crystal's structure and ground state.", "In our tests on compounds of Rh, Ir, Pd, Pt or Au with oxygen or a halogen, the gap in r²SCAN+rVV10 was typically 30 to 50% narrower than HSE06's, which may itself be too wide.", "With spin–orbit coupling a gap in r²SCAN+rVV10 is usually too narrow, so it needn't be nearer the real one than the gap without."], "caution": "The crystal's structure or ground state is in some doubt; see the notes after the results.", "values": {"electron_mass_mₑ": 0.45, "electron_masses_by_direction_mₑ": {"along c": 0.31, "along a": 0.4, "along b": 1.0}, "electron_mass_within_layers_mₑ": 0.58, "electron_density_of_states_mass_mₑ": 1.3, "effective_density_of_conduction_states_at_300_K_per_cm3": 3.8e+19, "conduction_bottom_at": "near k = (0.5, 0.42, 0.5)", "distance_to_the_next_conduction_band_eV": 0.0, "hole_mass_mₑ": 0.42, "hole_masses_by_direction_mₑ": {"along a": 0.24, "along c": 0.68, "along b": 0.69}, "hole_mass_within_layers_mₑ": 0.35, "hole_density_of_states_mass_mₑ": 0.46, "effective_density_of_valence_states_at_300_K_per_cm3": 7.8e+18, "valence_top_at": "zone-boundary point k = (0, 0, 0.5)", "distance_to_the_next_valence_band_eV": 0.67}, "structure": {"cell": {"a": 5.789, "b": 6.155, "c": 7.219}, "sites": [["Au", "4e", 0.25, 0.25, 0], ["I", "4g", 0, 0.25, 0.3048]], "relaxed_in": "r²SCAN+rVV10", "starting_structure": "a calculated one from the Alexandria database"}, "ground_state": {"method": "r²SCAN+rVV10", "program": "dft", "energy_above_hull_meV_per_atom": 6, "magnetic_order": "none"}, "notes_on_the_results": {"notes": ["The remaining notes are on the crystal's structure and ground state.", "The crystal's relaxation moved far from the starting structure.", "The crystal's relaxation began in space group C2/m with 4 atoms in the primitive cell, and ended within 0.03 Å of the higher symmetry of space group Cmme."]}, "run_times": {"this_property": ["r²SCAN+rVV10 single point with band energies, 4 runs (4 atoms, 64 k-points): from 7 s (bands at 1 k-point) to 17 s (bands at 249 k-points) on 4 vCPUs (Intel Xeon), summing to 55 s.", "r²SCAN+rVV10 single point with band energies, 2 runs (4 atoms, 64 k-points, bands at 320 k-points): 6 s each on 16 vCPUs.", "BoltzTraP2, band interpolation and Boltzmann transport (4 atoms, 3 bands, 604 irreducible k-points): 6 s on 4 vCPUs (AMD EPYC).", "Together these used 7.3 vCPU-minutes."]}}